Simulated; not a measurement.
{"formula": "Ca3Ir2As4", "space_group": "C2/m", "property": "Bader charges", "method": {"name": "r²SCAN, with Bader's analysis of the density", "program": "our DFT code", "known_error": "In our tests on over 100 crystals, our DFT code's and VASP's mean charges of an element differed by 0.01 e in the median, and by about 0.3 e at most, in perchlorates, where our DFT code's match a calculation with all the electrons."}, "notes": ["Sites are numbered by element in the order of the structure's list, and are given only where an element's atoms differ by 0.05 e or more.", "A Bader charge is not an oxidation state: in a salt it's usually smaller, and in an alloy it also counts how the atoms share the space.", "Our own script averages the atoms' charges, and gives any maximum of the density on a bond between two like atoms of a non-metal or metalloid to those atoms.", "Electrons between the atoms, as in an electride, count as an atom's unless the density has a maximum there.", "The values leave out spin–orbit coupling."], "structure": {"cell": {"a": 11.388, "b": 4.265, "c": 8.623, "beta": 113.78}, "sites": [["Ca", "2a", 0, 0, 0], ["Ca", "4i", 0.3751, 0, 0.2863], ["Ir", "4i", 0.3085, 0, 0.6223], ["As", "4i", 0.0942, 0, 0.3905], ["As", "4i", 0.3009, 0, 0.9035]], "relaxed_in": "r²SCAN", "starting_structure": "a calculated one from the Alexandria database"}, "values": {"mean_charges_e": {"Ca": 1.42, "Ir": -0.71, "As": -0.71}, "charges_of_unlike_sites_e": {"As1": -0.41, "As2": -1.01}, "mean_basin_volumes_Å3": {"Ca": 13.8, "Ir": 22.7, "As": 26.2}}, "ground_state": {"method": "r²SCAN", "program": "our DFT code", "energy_above_hull_meV_per_atom": 100, "magnetic_order": "none"}, "run_times": {"this_property": ["Our DFT code, r²SCAN single point with Bader charges (9 atoms, 480 k-points): 13 s on 16 vCPUs (AMD EPYC)."]}}